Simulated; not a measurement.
{"formula": "Sc3Mn8Al", "space_group": "P1", "property": "relaxed structure and formation energy", "method": {"name": "r²SCAN", "program": "dft", "known_error": "On magnetic metals in our tests, it missed measured formation enthalpies by 0.08 eV per atom and volumes by 2% on average. Its competing phases and elements may have used any of our builds. Put on one zero, their energies agreed within 0.13 meV per atom in nine of ten, but about one magnetic run in fifty ended in another state."}, "notes": ["A learned potential took the relaxation's first steps, and DFT finished it. No distortion of lower symmetry was looked for, except any that an order of spins or orbitals brings, so the crystal may be unstable against one.", "The hull is built from a list of measured and predicted phases of these elements, in the same method. Most of those were relaxed by a learned potential and then loosely by DFT, which in a few left the potential's cell as it was.", "In our tests the cohesive energies of 22 transition metals missed by 0.4 eV per atom on average, and a compound carries its elements' errors in proportion.", "The states at the Fermi level are averaged over about 0.1 eV.", "A label such as Sc1 counts that element's sites, in the structure's order.", "The formation energy is relative to hcp Sc (ferromagnetic in r²SCAN, unlike the real metal; the moments lower that metal by about 40 meV per Sc atom), antiferromagnetic δ-Mn (lower in r²SCAN than its usual form) and fcc Al.", "Our list of phases has no other structure of this formula, so none was compared.", "A non-collinear magnetic order, of which none was calculated, may be lower.", "r²SCAN can give a metal moments that are too large, or that the real one lacks, and can choose the wrong order.", "r²SCAN's large moments on Mn made several metals' volumes over 5% too large in our tests."], "values": {"formation_energy_eV_per_atom": -0.115, "energy_above_hull_meV_per_atom": 65, "cohesive_energy_eV_per_atom": 3.57, "band_gap_eV": 0.0, "states_at_fermi_level_per_eV_per_atom": 0.89, "unenhanced_sommerfeld_coefficient_mJ_per_K2_per_mol_of_atoms": 2.09, "density_g_per_cm3": 5.04, "volume_Å3_per_atom": 16.51, "magnetic_order": "antiferromagnetic", "kind_of_order_is_decided_in_this_method": true, "net_moment_μB_per_formula_unit": 0.0, "dimensions_of_bonding": 3, "is_polar": true, "nearest_neighbours_Å": {"Mn–Mn": 2.47, "Mn–Al": 2.89, "Sc–Mn": 2.94}, "neighbours": {"Sc1": "12 Mn at 2.98 to 3.13 Å and 4 Sc (3 at 3.20 and 1 at 3.21 Å)", "Sc2": "12 Mn at 2.94 to 3.13 Å, 3 Al (1 at 3.14, 1 at 3.15 and 1 at 3.20 Å) and 1 Sc at 3.20 Å", "Sc3": "12 Mn at 2.96 to 3.19 Å, 1 Al at 3.13 Å and 3 Sc (2 at 3.20 and 1 at 3.21 Å)", "Mn1, Mn6 and Mn7": "6 Mn at 2.52 to 2.69 Å, 5 Sc at 2.98 to 3.19 Å and 1 Al at 2.89 to 3.07 Å [icosahedron]", "Mn2, Mn3 and Mn5": "6 Mn at 2.47 to 2.69 Å, 4 Sc at 2.94 to 3.13 Å and 2 Al at 2.93 to 3.10 Å [icosahedron]", "Mn4": "6 Mn at 2.56 to 2.68 Å and 6 Sc at 2.98 to 3.10 Å [icosahedron]", "Mn8": "6 Mn at 2.47 to 2.69 Å, 3 Al (1 at 2.94, 1 at 3.02 and 1 at 3.17 Å) and 3 Sc (1 at 2.94, 1 at 3.07 and 1 at 3.11 Å) [icosahedron]", "Al": "12 Mn at 2.89 to 3.17 Å and 4 Sc at 3.13 to 3.20 Å"}, "lowest_mixture_of_other_formulas": [{"formula": "Sc6Mn23", "space_group": "Fm-3m", "share_of_atoms": 0.659, "formation_energy_eV_per_atom": -0.098, "structure_is_by_analogy": true}, {"formula": "ScMnAl", "space_group": "P4_122", "share_of_atoms": 0.25, "formation_energy_eV_per_atom": -0.409, "structure_is_from": "our own calculations"}, {"formula": "ScMn2", "space_group": "Fd-3m", "share_of_atoms": 0.091, "formation_energy_eV_per_atom": -0.138, "structure_is_by_analogy": true}], "energy_above_that_mixture_meV_per_atom": 65}, "structure": {"cell": {"a": 5.176, "b": 5.194, "c": 8.944, "alpha": 74.09, "beta": 73.6, "gamma": 60.49}, "sites": [["Sc", "1a", 0, 0, 0], ["Sc", "1a", 0.1202, 0.1228, 0.6215], ["Sc", "1a", 0.62, 0.6224, 0.1334], ["Mn", "1a", 0.0549, 0.5641, 0.8184], ["Mn", "1a", 0.0715, 0.5659, 0.3171], ["Mn", "1a", 0.072, 0.0505, 0.3125], ["Mn", "1a", 0.2999, 0.3133, 0.0648], ["Mn", "1a", 0.5531, 0.0733, 0.3233], ["Mn", "1a", 0.5635, 0.5531, 0.8022], ["Mn", "1a", 0.5742, 0.058, 0.8138], ["Mn", "1a", 0.784, 0.8205, 0.5634], ["Al", "1a", 0.4989, 0.4976, 0.5034]], "relaxed_in": "r²SCAN", "before_relaxation": {"source": "a calculated one from the Alexandria database", "space_group": "R3m", "cell": {"a": 4.847, "c": 24.024}, "sites": [["Sc", "3a", 0, 0, 0], ["Sc", "3a", 0, 0, 0.1258], ["Sc", "3a", 0, 0, 0.503], ["Mn", "3a", 0, 0, 0.3131], ["Mn", "3a", 0, 0, 0.8136], ["Mn", "9b", 0.1656, 0.8344, 0.8989], ["Mn", "9b", 0.168, 0.832, 0.3951], ["Al", "3a", 0, 0, 0.6257]]}}, "notes_on_the_results": {"notes": ["The crystal's relaxation began in space group R3m with 12 atoms in the primitive cell, and didn't keep that symmetry."]}, "run_times": {"relaxation_and_ground_state": ["The learned potential PET-OMat, first guess at the structure, which DFT may not use (12 atoms): 9 s on 4 vCPUs (AMD EPYC).", "r²SCAN single point, 21 runs (12 atoms): from 15 s (256 k-points, light settings) to 71 s (256 k-points, spin-polarised, light settings) on 4 vCPUs (AMD EPYC), summing to 13 min.", "r²SCAN single point, 51 runs (spin-polarised): from 11 s (12 atoms, 256 k-points, light settings) to 3.1 min (24 atoms, 128 k-points, light settings) on 16 vCPUs (AMD EPYC), summing to 28 min.", "r²SCAN relaxation, 18 runs (spin-polarised): from 18 s (12 atoms, 196 k-points, 2 steps) to 2.9 min (12 atoms, 256 k-points, 10 steps) on 16 vCPUs (AMD EPYC), summing to 19 min.", "r²SCAN single point, 2 runs (12 atoms, 256 k-points, spin-polarised, light settings): 78 to 79 s each on 4 vCPUs (AMD EPYC).", "r²SCAN single point with band energies, 2 runs (24 atoms, 240 k-points, spin-polarised): 4.0 min (bands at 171 k-points) and 4.7 min (bands at 172 k-points) on 16 vCPUs (AMD EPYC).", "Together these used 16 vCPU-hours."]}}